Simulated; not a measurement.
{"formula": "Ca2Pd3Sn2", "space_group": "C2/m", "property": "orbital make-up of the electronic states", "method": {"name": "r²SCAN, with Löwdin's projections of the states", "program": "our DFT code", "known_error": "In our tests on 61 crystals, our DFT code and VASP agreed within 0.05 eV on a centre and 1 point on a share nine times in ten, but another choice of orbitals often changes a share by 10 to 60% of itself, and typically moves a centre by 0.1 eV, or by 0.3 for an early metal's d and 0.7 for a metal's p."}, "notes": ["Our DFT code projects the states on free atoms' orbitals, made orthogonal by Löwdin's method, and our own script averages over energy, so counts and shares are approximate.", "A shell's centre is the mean energy of the middle 80% of its filled states, over all its element's atoms, and its marks are the means around their 10% and 90% points. Its count includes its share of the bonds, so a formally empty shell has one too.", "Energies are from the Fermi level, and states are counted down to −12 eV, or −17 for Sn 5s and Sn 5p. A shell may have gaps between its marks, so its centre is a mean and needn't be a level. Weight in a distant band can pull a mark far out, and the centre too.", "Densities of states are of both spins, and are converged to about 5%, except beside narrow peaks and in dips. Those at the Fermi level are averaged over about 0.1 eV, so beside a steep edge they take in its tail.", "The rest of the states lies in shells that aren't named, such as most elements' outer s, or in no orbital, as between the atoms. Most metals' empty p shells aren't projected on, so their neighbours' counts and shares take in part of that weight.", "The empty d shell of Ca is projected on for the shares, and not for the counts.", "The d shell of Ca is wide enough to take in part of the neighbours' states, so its weight at the Fermi level can be too high.", "These states are calculated without spin–orbit coupling, which would split Sn 5p."], "values": {"filled_shells": {"Pd 4d": {"electrons_per_atom": 9.5, "centre_eV": -3.04, "lower_mark_eV": -4.2, "upper_mark_eV": -1.8}, "Sn 5s": {"electrons_per_atom": 1.6, "centre_eV": -7.46, "lower_mark_eV": -8.9, "upper_mark_eV": -1.9}, "Sn 5p": {"electrons_per_atom": 3.1, "centre_eV": -2.69, "lower_mark_eV": -4.7, "upper_mark_eV": -0.4}}, "states_at_the_fermi_level_per_eV_per_atom": 0.36, "mean_states_per_eV_per_atom_in_ranges_from_the_fermi_level": {"−1.5 to 0 eV": 0.48, "−0.3 to 0 eV": 0.38, "0 to 0.3 eV": 0.39, "0 to 1.5 eV": 0.43}, "shares_at_the_fermi_level_percent": {"Sn 5p": 38, "Pd 4d": 23, "Ca 3d": 21, "Sn 5s": 3, "the rest": 15}, "states_at_the_fermi_level_per_eV_per_atom_of_its_element": {"Ca 3d": 0.26, "Pd 4d": 0.19, "Sn 5s": 0.044, "Sn 5p": 0.49}}, "structure": {"cell": {"a": 11.596, "b": 3.98, "c": 7.284, "beta": 114.26}, "sites": [["Ca", "4i", 0.3834, 0, 0.2362], ["Pd", "2a", 0, 0, 0], ["Pd", "4i", 0.11, 0, 0.4387], ["Sn", "4i", 0.3396, 0, 0.7608]], "relaxed_in": "r²SCAN", "starting_structure": "a calculated one from the Alexandria database"}, "ground_state": {"method": "r²SCAN", "program": "our DFT code", "energy_above_hull_meV_per_atom": 77, "magnetic_order": "none"}, "notes_on_the_results": {"notes": ["Within 1.5 eV of the Fermi level the density of states, per eV and atom and averaged over about 0.1 eV, is highest (0.58) at −0.45 eV. Within 1.5 eV of the Fermi level it is lowest (0.35) at +0.80 eV."]}, "run_times": {"this_property": ["Our DFT code, r²SCAN single point with density of states, 2 runs (7 atoms, 600 k-points, 3,240-point k-mesh for the density of states): 40 to 62 s each on 16 vCPUs.", "Of these, the runs added for the analysis of the shells (methods run: r²SCAN) used 17 vCPU-minutes.", "Of these, the runs added for the analysis of the Fermi level (methods run: r²SCAN) used 11 vCPU-minutes.", "A calculation may also rest on runs that weren't added for it."]}}